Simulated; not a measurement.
{"formula": "CdS", "space_group": "P6_3mc", "property": "the optical frequencies, with the atoms that move in each", "method": {"name": "lattice dynamics at Γ, starting from the crystal as relaxed in OFR2", "program": "VASP 6.6.1", "run_in": "OFR2", "as_run": ["VASP calculated the vibrations at Γ from displacements in OFR2, for the relaxed crystal."], "in_general": "The harmonic frequencies at the zone centre of the primitive cell are calculated in the ground state's own method and magnetic order, for a metal or an insulator. They leave out the longitudinal shift, anharmonicity and the rest of the zone, so they can't show that a crystal is stable. Against 15 or more crystals' measurements, r²SCAN's and HSE06's highest frequency was typically 2 or 3% off, more if soft. Our DFT code gives the force constants, or VASP the forces on displaced atoms, from which our own scripts take them. The scripts impose the crystal's symmetry and the acoustic sum rule, and find the modes."}, "notes": ["VASP calculated the vibrations at Γ from displacements in OFR2, for the relaxed crystal."], "structure": {"cell": {"a": 4.136, "c": 6.721}, "sites": [["Cd", "2b", "1/3", "2/3", 0], ["S", "2b", "1/3", "2/3", 0.3767]], "relaxed_in": "OFR2", "starting_structure": "a measured one from the Crystallography Open Database"}, "values": {"lowest_optical_vibration_at_Γ_in_cm⁻¹": 39, "highest_vibration_at_Γ_without_the_longitudinal_shift_in_cm⁻¹": 296}, "notes_on_the_results": {"notes": ["Optical vibrations at Γ in cm⁻¹, each with the element that has the largest share of its kinetic energy: 39 (×2, 83% Cd), 133 (97% Cd), 229 (78% S), 235 (×2, 78% S), 249 (×2, 83% S), 296 (97% S). In a polar crystal these are the transverse frequencies.", "Each element's frequency in cm⁻¹, if one of its atoms moved in every primitive cell, all in step, with the other atoms held, as a root mean square over sites and directions: Cd 115 and S 229. The root mean square of all the frequencies at Γ, with the three acoustic ones as zero, is 181 cm⁻¹."]}, "run_times": {"this_calculation": ["VASP, OFR2 forces in one displaced cell for Γ phonons, 8 runs (4 atoms): from 47 s (320 k-points) to 2.6 min (1,152 k-points) on 16 vCPUs (AMD EPYC), summing to 13 min."]}}